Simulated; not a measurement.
{"formula": "Ca8AsP5", "space_group": "I-4", "property": "optical response and colour of a metal", "method": {"name": "r²SCAN", "program": "dft", "known_error": "In our tests on 21 metals, its reflectance near 633 nm missed the measured one by 4 percentage points in the median, but by 19 to 28 in copper, TiN and AuAl₂, and in an earlier test by 38 in VN."}, "notes": ["The spectrum is that of independent particles, without local fields or spin–orbit coupling. The free electrons' damping isn't calculated, but taken as 0.1 eV. The transitions between bands are smeared by 0.1 eV, and their lifetimes, which would smooth peaks and dips, are left out.", "A reflectance is a flat surface's at normal incidence, and the colour is that of its mirror reflection in daylight. They and ε are means over polarisations. The film is free-standing and has that mean ε, and the sunlight is AM1.5G. The sphere is far smaller than the wavelength, and a value for a range is a mean over photon energy.", "The lowest plasmon is taken as the first energy at which ε₁ rises through zero with an ε₂ under 2, or under 5 if that zero is sharp. The strongest peak of energy loss can lie far higher."], "values": {"unscreened_plasma_energy_of_free_electrons_eV": 1.88, "polarisation_of_plasmon_and_onset": "none, as they are those of the mean ε", "lowest_plasmon_eV": 1.44, "interband_onset_eV": null, "width_of_clear_window_above_plasmon_eV": 0.0, "reflectance_percent": {"450 nm": 32, "550 nm": 20, "633 nm": 14, "650 nm": 13}, "permittivity_at_633_nm": {"ε1": 4.7, "ε2": 0.33}, "interband_ε2": {"0.5 eV": 42, "0.75 eV": 9.1, "1 eV": 5.8, "1.25 eV": 4.2, "1.5 eV": 1.3, "2 eV": 0.25, "3 eV": 7.8, "5 eV": 8.1}, "colour_CIELAB": {"L*": 51, "a*": -1, "b*": -19, "C*": 19}, "sunlight_absorbed_by_an_opaque_piece_percent": 70, "daylight_through_a_10_nm_film_percent": 88, "width_of_hyperbolic_range_eV": 0.0, "absorption_of_a_small_sphere_in_water_um2_per_um3": {"400 to 700 nm": 2.6, "700 to 1350 nm": 16}, "mean_interband_ε2_from_800_to_2500_nm": 8.9}, "structure": {"cell": {"a": 8.759, "c": 8.726}, "sites": [["Ca", "8g", 0.0689, 0.1828, 0.3079], ["Ca", "8g", 0.071, 0.3238, 0.9439], ["As", "2a", 0, 0, 0], ["P", "2c", 0, 0.5, 0.25], ["P", "8g", 0.1261, 0.2507, 0.6259]], "relaxed_in": "r²SCAN", "starting_structure": "a calculated one from the Alexandria database"}, "ground_state": {"method": "r²SCAN", "program": "dft", "energy_above_hull_meV_per_atom": 71, "magnetic_order": "none"}, "notes_on_the_results": {"notes": ["The mean ε₁ first rises through zero at 0.24 eV, but with an ε₂ of 57 that is too damped to count as a plasmon. The lowest zero that is sharp, or has little loss, is the plasmon at 1.44 eV. By axis, the lowest plasmons are: 1.44 eV (a zero at 0.24 eV is too damped) across c and 1.45 eV (a zero at 0.25 eV is too damped) along c.", "Up to 8 eV, the mean ε₂ of the transitions between bands has local peaks of 11 at 3.2 eV and 8.9 at 5.4 eV. It is already over 1 at 0.3 eV, the lowest energy that is looked at, so no onset is given. But it falls under 1 higher up. Counting only energies below 5 eV, it stays there longest from 1.59 eV, and that stretch ends at 2.60 eV. It is over 1 at the plasmon, so no clear window, in which it would stay under 1, opens there.", "Between 0.5 and 5 eV, a small sphere of it in water absorbs with its most prominent peak at 1.32 eV, where its cross-section for each volume is 33 μm² per μm³ and ε is −1.8 + 3.2i for the polarisation that absorbs most. The sphere's plasmon needs ε₁ near −3.5 and a small ε₂.", "From 5.72 eV to 5.81 eV, ε₁ is negative for one polarisation and positive for another. But to count as hyperbolic it has to be larger in size than ε₂ in both, and no such range is 0.05 eV wide. Within that stretch it comes nearest at 5.76 eV, where ε is −0.08 + 7.6i across c and 0.23 + 7.5i along c.", "The remaining notes are on the crystal's structure and ground state.", "The ground state's Fermi level lies about 0.6 eV below a gap of about 2.0 eV, with 2 holes between them for every 14 atoms."]}, "run_times": {"this_property": ["r²SCAN single point with independent-particle optics (14 atoms, 192 k-points, 195 bands, k·p interpolation between the k-points): 2.1 min on 4 vCPUs (AMD EPYC)."]}}